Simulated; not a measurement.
{"series": "on bare Ir(111): BL₃ dissociates at its bond to L", "what_changes": "the ligand L", "about": "These values are gathered from the members' own records, and the series may have further members that aren't given here. A pair of members is compared in the methods that have both. The methods disagree on it if two put it in opposite orders, each by more than any stated margin, and it's otherwise too close to tell if one is within that margin. Signs are counted likewise. A percentage is null where the mean size is within the margin. Agreement between methods doesn't show that they're right.", "quantities": [{"quantity": "the adsorption energy, in eV", "methods_and_checks": ["Plane-wave PAW DFT on slabs in the DFT code, with no zero-point terms. A learned potential proposed the structures, r²SCAN+rVV10 converged them, and any other method is a single point on those. This sort of step missed our check against measurements. Against 10 barriers from the gas to the dissociation of H₂, CH₄ and NH₃ on elemental metals, derived from experiments, r²SCAN+rVV10 was off by 0.34 eV on average (55% of their mean size), and too low in 9. Of 24 differences over 0.3 eV between those cases, r²SCAN+rVV10 had the right sign in 24, and was off by 0.26 eV (35%) on average. Most of the references are for a rigid face, where ours relaxes. That of H₂ on Ru is on the way in from the gas, where ours is a later saddle. No precursor was checked. RPBE has no dispersion term, so can put a state that dispersion binds, as it does a large adsorbed molecule, far too high. The methods' agreement is therefore also counted without it."], "members": [{"member": "Cl", "r²SCAN+rVV10": -1.37, "rev-vdW-DF2": -1.07, "RPBE": 0.21}, {"member": "H (monomer)", "note": "Its own record lists a doubt.", "r²SCAN+rVV10": -2.96, "rev-vdW-DF2": -2.54, "RPBE": -1.92}], "agreement": {"margin": 0.03, "all methods but RPBE": {"on_each_member's_sign": {"agree": 2, "disagree": 0}, "on_each_pair's_order": {"agree": 1, "disagree": 0}}, "all methods": {"on_each_member's_sign": {"agree": 1, "disagree": 1}, "on_each_pair's_order": {"agree": 1, "disagree": 0}}, "rev-vdW-DF2 against r²SCAN+rVV10": {"on_each_member's_sign": {"agree": 2, "disagree": 0}, "on_each_pair's_order": {"agree": 1, "disagree": 0}, "mean_difference": 0.36, "mean_absolute_difference_as_percent_of_the_mean_size": 16.6, "mean_absolute_difference_in_changes_between_members_as_percent_of_their_mean_size": 7.5}, "RPBE against r²SCAN+rVV10": {"on_each_member's_sign": {"agree": 1, "disagree": 1}, "on_each_pair's_order": {"agree": 1, "disagree": 0}, "mean_difference": 1.31, "mean_absolute_difference_as_percent_of_the_mean_size": 60.5, "mean_absolute_difference_in_changes_between_members_as_percent_of_their_mean_size": 34.0}}}]}